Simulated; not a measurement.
{"formula": "Na2SO4", "space_group": "Pnma", "property": "refractive index and optical absorption", "method": {"name": "r²SCAN by independent particles, moved to HSE06's gap, without excitons, local fields, phonons or spin–orbit coupling", "program": "dft", "known_error": "In our tests on 54 crystals with direct gaps over 1.2 eV, it missed the refractive index measured below the gap by 3% on average, while Abbe numbers were about a quarter too high, and absorption near the edge was often only half the measured."}, "notes": ["The onsets share the error of HSE06's gap. In our tests on 19 crystals other than halides to which it gave over 6 eV, HSE06 missed the measured gap, mostly an edge of absorption, by 0.65 eV on average, and was usually too narrow.", "The remaining notes are on the crystal's structure and ground state.", "A real form can lie above another if it is made at high pressure or temperature. DFT can also misrank two forms, as r²SCAN puts rutile above anatase, and hcp Co above bcc.", "The gap in r²SCAN is typically 20 to 30% too narrow, by our tests."], "values": {"refractive_index_at_long_wavelengths": 1.52, "electronic_permittivity": 2.31, "refractive_index_at_589_nm": 1.53, "birefringence_at_long_wavelengths": 0.007, "birefringence_at_589_nm": 0.007, "abbe_number": 84, "onset_of_direct_absorption_at_1_per_μm_eV": 8.48, "onset_above_band_gap_eV": 1.29, "onset_of_direct_absorption_at_10_per_μm_eV": 9.27, "direct_absorption_at_589_nm_per_μm": 0, "efficiency_of_an_ideal_solar_cell_0.5_μm_thick_by_direct_absorption_percent": 0.0}, "measured": ["Measured on Na2SO4 (thenardite, Fddd): refractive index 1.477 (at 589 nm).", "Measured on Na2SO4 (Fddd): refractive index 1.464 (298 K).", "Measured on Na2SO4 (Fddd): refractive index 1.464 (at 589 nm, single value).", "Measured on Na2SO4 (thenardite, Fddd): size of the birefringence 0.013.", "Measured on Na2SO4 (thenardite, Fddd): size of the birefringence 0.015 (single crystal, at 589 nm)."], "structure": {"cell": {"a": 9.481, "b": 6.976, "c": 5.217}, "sites": [["Na", "4a", 0, 0, 0], ["Na", "4c", 0.1436, 0.25, 0.4823], ["S", "4c", 0.3207, 0.25, 0.9892], ["O", "4c", 0.1639, 0.25, 0.9685], ["O", "4c", 0.3641, 0.25, 0.2631], ["O", "8d", 0.1231, 0.5773, 0.3616]], "relaxed_in": "r²SCAN", "starting_structure": "a calculated one from the Materials Project"}, "ground_state": {"method": "r²SCAN", "program": "dft", "energy_above_hull_meV_per_atom": 6, "magnetic_order": "none"}, "notes_on_the_results": {"notes": ["Every transition is moved up by 1.14 eV, which makes the least direct gap 7.23 eV, as in HSE06. The band gap in HSE06 is 7.19 eV, and without phonons nothing is absorbed between the two.", "The transition across r²SCAN's least direct gap, at Γ, is forbidden or nearly so: its Kane energy 2|p|²/m is under 0.01 eV. The first transition at that point whose mean Kane energy is 1 eV or more lies 1.73 eV higher.", "Direct absorption that is under 1 per μm, but can still matter in a thick piece, begins at the least direct gap of 7.23 eV.", "Some polarisation reaches 1 per μm at 8.31 eV, and at 8.72 eV all of them do, a spread of 0.41 eV. By axis, it is first reached at 8.31 eV along a, 8.72 eV along b and 8.44 eV along c.", "Up to 14 eV, the mean ε₂, smoothed by 0.1 eV, has a peak of 4.0 at 11.4 eV.", "The remaining notes are on the crystal's structure and ground state.", "The crystal lies 6 meV per atom above another structure of this formula, a measured one (COD 9004092) in space group Fddd."]}, "run_times": {"this_property": ["HSE06 single point with band energies (28 atoms, 18 k-points, bands at 7 k-points): 33 s on 16 vCPUs (AMD EPYC).", "r²SCAN single point with independent-particle optics (28 atoms, 48 k-points, 24-point k-mesh for the optics, 179 bands, k·p interpolation between the k-points): 94 s on 4 vCPUs (AMD EPYC).", "r²SCAN single point with independent-particle optics (28 atoms, 48 k-points, 1 k-point for the optics, 55 empty bands): 26 s on 4 vCPUs (AMD EPYC).", "Together these used 17 vCPU-minutes."]}}